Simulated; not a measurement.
{"formula": "PtAuTe4", "space_group": "C2/m", "property": "electric field gradients and quadrupole couplings", "method": {"name": "r²SCAN+rVV10", "program": "dft", "known_error": "These runs use's own PAW data, which differ from the ground state's."}, "notes": ["The gradients are for atoms at rest. Vzz is the tensor's principal value of largest size. A coupling is the size of eQVzz/h, for the isotope's tabulated quadrupole moment Q (Stone, IAEA, INDC(NDS)-0833, 2021). A site's number counts its element's sites in the structure's order.", "Spin–orbit coupling is left out, which can move the gradients at and beside Pt, Au and Te. In our tests it moved some heavy elements' by next to nothing, and Bi's in Bi₂Se₃ by over half.", "We haven't compared a gradient at Pt with measurement, so the known error doesn't cover it."], "caution": "Some of these results are doubtful; see the notes after them.", "structure": {"cell": {"a": 12.623, "b": 4.083, "c": 7.145, "beta": 123.81}, "sites": [["Pt", "2a", 0, 0, 0], ["Au", "2d", 0, 0.5, 0.5], ["Te", "4i", 0.1455, 0, 0.8308], ["Te", "4i", 0.3725, 0, 0.709]], "relaxed_in": "r²SCAN+rVV10", "starting_structure": "a calculated one from the Alexandria database"}, "values": {"sites": {"Pt": {"Vzz_1e21_V_per_m2": 5.25, "asymmetry": 0.03}, "Au": {"Vzz_1e21_V_per_m2": -11.2, "asymmetry": 0.21, "Vzz_axis": "at 14° to its shortest bond (to Te)", "isotope": "197Au", "quadrupole_coupling_size_MHz": 148, "highest_NQR_line_MHz": 74.6}, "Te1": {"Vzz_1e21_V_per_m2": 11.7, "asymmetry": 0.64}, "Te2": {"Vzz_1e21_V_per_m2": -7.28, "asymmetry": 0.27}}}, "ground_state": {"method": "r²SCAN+rVV10", "program": "dft", "energy_above_hull_meV_per_atom": 9, "magnetic_order": "none"}, "notes_on_the_results": {"notes": ["By Löwdin's projections in the DFT code, Au's d orbitals hold 9.60 electrons, and dxy + dx²−y² − (dxz + dyz)/2 − dz² is +0.07, with z along the axis of Vzz. These counts move charge from anions to cations, so they compare only between sites with like neighbours, and to about 0.03 electron. A positive imbalance makes Vzz more positive, but uneven p orbitals, which aren't counted, often outweigh it.", "The gradient at Pt is what is left of large parts that cancel.", "The gradient at Au is less sure than the known error says. Those of linear gold(I) were 11 to 38% too small, and those of square-planar gold(III) up to 1.9 mm/s off, most of all where the measured one is near zero.", "At Pt, Te1 and Te2, a coarser mesh of k-points may change the gradient by up to a quarter, or by 0.04 × 10²¹ V/m² where it is small."]}, "run_times": {"this_property": ["r²SCAN+rVV10 single point with electric field gradients (6 atoms, 2,560 k-points): 3.0 min on 16 vCPUs (Intel Xeon).", "r²SCAN+rVV10 single point with electric field gradients on a coarser k-mesh as a check (6 atoms, 1,296 k-points): 43 s on 4 vCPUs (Intel Xeon).", "r²SCAN+rVV10 single point (6 atoms, 576 k-points): 15 s on 16 vCPUs (AMD EPYC).", "Together these used 54 vCPU-minutes."]}}